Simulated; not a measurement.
{"formula": "Sc6NiPd5", "space_group": "Immm", "property": "Bader charges", "method": {"name": "r²SCAN, with Bader's analysis of the density", "program": "our DFT code", "known_error": "In our tests on over 100 crystals, our DFT code's and VASP's mean charges of an element differed by 0.01 e in the median, and by about 0.3 e at most, in perchlorates, where our DFT code's match a calculation with all the electrons."}, "notes": ["Sites are numbered by element in the order of the structure's list, and are given only where an element's atoms differ by 0.05 e or more.", "A Bader charge is not an oxidation state: in a salt it's usually smaller, and in an alloy it also counts how the atoms share the space.", "Our own script averages the atoms' charges, and gives any maximum of the density on a bond between two like atoms of a non-metal or metalloid to those atoms.", "Electrons between the atoms, as in an electride, count as an atom's unless the density has a maximum there."], "structure": {"cell": {"a": 4.626, "b": 6.552, "c": 13.864}, "sites": [["Sc", "4g", 0, 0.2433, 0], ["Sc", "8l", 0, 0.2535, 0.3366], ["Ni", "2b", 0, 0.5, 0.5], ["Pd", "2c", 0.5, 0.5, 0], ["Pd", "4i", 0, 0, 0.1679], ["Pd", "4j", 0.5, 0, 0.3323]], "relaxed_in": "r²SCAN", "starting_structure": "a calculated one from the Alexandria database"}, "values": {"mean_charges_e": {"Sc": 1.58, "Ni": -1.43, "Pd": -1.61}, "charges_of_unlike_sites_e": {"Pd1": -1.65, "Pd2": -1.65, "Pd3": -1.55}, "mean_basin_volumes_Å3": {"Sc": 10.9, "Ni": 21.3, "Pd": 24.7}}, "ground_state": {"method": "r²SCAN", "program": "our DFT code", "energy_above_hull_meV_per_atom": 5, "magnetic_order": "none"}, "run_times": {"this_property": ["Our DFT code, r²SCAN single point with Bader charges (12 atoms, 432 k-points): 15 s on 16 vCPUs (AMD EPYC)."]}}